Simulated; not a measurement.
{"formula": "CaLa2Zn4Si4", "space_group": "Immm", "property": "optical response and colour of a metal", "method": {"name": "r²SCAN", "program": "dft", "known_error": "In our tests on 21 metals, its reflectance near 633 nm missed the measured one by 4 percentage points in the median, but by 19 to 28 in copper, TiN and AuAl₂, and in an earlier test by 38 in VN."}, "notes": ["The spectrum is that of independent particles, without local fields or spin–orbit coupling. The free electrons' damping isn't calculated, but taken as 0.1 eV. The transitions between bands are smeared by 0.1 eV, and their lifetimes, which would smooth peaks and dips, are left out.", "A reflectance is a flat surface's at normal incidence, and the colour is that of its mirror reflection in daylight. They and ε are means over polarisations. The film is free-standing and has that mean ε, and the sunlight is AM1.5G. The sphere is far smaller than the wavelength, and a value for a range is a mean over photon energy.", "r²SCAN misplaces the f levels of La, so the transitions from or to them are unreliable.", "The lowest plasmon is taken as the first energy at which ε₁ rises through zero with an ε₂ under 2, or under 5 if that zero is sharp. The strongest peak of energy loss can lie far higher. Over 8 eV ε₁ often grazes zero, so the plasmon can be many eV wide, and another zero could have counted. Its energy hasn't been tested against measurement."], "structure": {"cell": {"a": 4.216, "b": 4.306, "c": 24.495}, "sites": [["Ca", "2a", 0, 0, 0], ["La", "4j", 0.5, 0, 0.1459], ["Zn", "4i", 0, 0, 0.2502], ["Zn", "4j", 0.5, 0, 0.4067], ["Si", "4i", 0, 0, 0.452], ["Si", "4j", 0.5, 0, 0.3076]], "relaxed_in": "r²SCAN", "starting_structure": "a calculated one from the Open Quantum Materials Database"}, "values": {"unscreened_plasma_energy_of_free_electrons_eV": 2.58, "least_unscreened_plasma_energy_over_polarisations_eV": 1.89, "polarisation_of_plasmon_and_onset": "along a", "lowest_plasmon_eV": 14.05, "interband_onset_eV": null, "reflectance_percent": {"450 nm": 49, "550 nm": 51, "633 nm": 50, "650 nm": 50}, "permittivity_at_633_nm": {"ε1": 9.9, "ε2": 21}, "interband_ε2": {"0.5 eV": 23, "0.75 eV": 23, "1 eV": 21, "1.25 eV": 17, "1.5 eV": 19, "2 eV": 21, "3 eV": 17, "5 eV": 8.3}, "colour_CIELAB": {"L*": 77, "a*": -2, "b*": 1, "C*": 2}, "sunlight_absorbed_by_an_opaque_piece_percent": 50, "daylight_through_a_10_nm_film_percent": 20, "width_of_hyperbolic_range_eV": 0.0, "absorption_of_a_small_sphere_in_water_um2_per_um3": {"400 to 700 nm": 11, "700 to 1350 nm": 4.7}, "mean_interband_ε2_from_800_to_2500_nm": 21}, "ground_state": {"method": "r²SCAN", "program": "dft", "energy_above_hull_meV_per_atom": 19, "magnetic_order": "none"}, "notes_on_the_results": {"notes": ["The free electrons' plasma energy is 2.58 eV (3.0 along a, 2.7 along b and 1.9 along c). The plasmon is given for light polarised along a, where the crystal conducts best. That polarisation's ε₁ first rises through zero at 0.61 eV, but with an ε₂ of 14 that is too damped to count as a plasmon. The lowest zero that is sharp, or has little loss, is the plasmon at 14.05 eV.", "Up to 8 eV, the mean ε₂ of the transitions between bands has a local peak of 22 at 2.3 eV. For light polarised along a, the ε₂ of the transitions between bands is already over 1 at 0.3 eV, the lowest energy that is looked at, so no onset is given. A clear window, in which it stays under 1 just above the plasmon, is looked for only where the plasmon lies under 5 eV.", "At 633 nm, depending on the polarisation, it reflects 50% along a, 46% along b and 54% along c, a contrast of 7 points by the unrounded values.", "The absorption of a small sphere of it in water has no strong, clear peak between 0.5 and 5 eV, but rises to 64 μm² per μm³ by 5 eV. The sphere's plasmon needs ε₁ near −3.5 and a small ε₂.", "From 2.91 eV to 3.40 eV, ε₁ is negative for one polarisation and positive for another, and that is the widest of several such stretches. But to count as hyperbolic it has to be larger in size than ε₂ in both, and no such range is 0.05 eV wide. Within that stretch it comes nearest at 3.29 eV, where ε is −2.0 + 17i along a, 1.9 + 17i along b and −0.97 + 16i along c."]}, "run_times": {"this_property": ["r²SCAN single point with independent-particle optics (11 atoms, 280 k-points, 142 bands, k·p interpolation between the k-points): 2.6 min on 4 vCPUs (AMD EPYC)."]}}